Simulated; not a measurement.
{"formula": "BaTiO3", "space_group": "Pm-3m", "property": "orbital make-up of the electronic states", "method": {"name": "r²SCAN, with Löwdin's projections of the states", "program": "our DFT code", "known_error": "In our tests on 61 crystals, our DFT code and VASP agreed within 0.05 eV on a centre and 1 point on a share nine times in ten, but another choice of orbitals often changes a share by 10 to 60% of itself, and typically moves a centre by 0.1 eV, or by 0.3 for an early metal's d and 0.7 for a metal's p."}, "notes": ["Our DFT code projects the states on free atoms' orbitals, made orthogonal by Löwdin's method, and our own script averages over energy, so counts and shares are approximate.", "A shell's centre is the mean energy of the middle 80% of its filled states, over all its element's atoms, and its marks are the means around their 10% and 90% points. Its count includes its share of the bonds, so a formally empty shell has one too.", "What a shell has below the lowest energy that is counted, as in the 2s bands of N, O and F, is left out, so its count can be short.", "Energies are from the valence-band top, and states are counted down to −12 eV, or −17 for Ba 5p. A shell may have gaps between its marks, so its centre is a mean and needn't be a level. Weight in a distant band can pull a mark far out, and the centre too.", "The shares of the highest filled and the lowest empty state are means over any states that are degenerate with them. Those within 0.3 eV can differ, since a flatter band nearby can outweigh that state.", "The rest of the states lies in shells that aren't named, such as most elements' outer s, or in no orbital, as between the atoms. Most metals' empty p shells aren't projected on, so their neighbours' counts and shares take in part of that weight.", "The empty d shell of Ba is projected on for the shares, and not for the counts.", "The d shell of Ba is wide enough to take in part of the neighbours' states, so its weight in the filled states can be too high.", "These states are calculated without spin–orbit coupling, which would split Ba 5p.", "The remaining notes are on the crystal's structure and ground state.", "A measured crystal that otherwise matches it is reported with a distortion to a lower symmetry, which the calculated one lacks.", "The crystal lies 9 meV per atom above another structure of this formula, a measured one (COD 9016624) in space group R3m.", "A real form can lie above another if it is made at high pressure or temperature. DFT can also misrank two forms, as r²SCAN puts rutile above anatase, and hcp Co above bcc.", "The gap in r²SCAN is typically 20 to 30% too narrow, by our tests."], "structure": {"cell": {"a": 3.994}, "sites": [["Ba", "1a", 0, 0, 0], ["Ti", "1b", 0.5, 0.5, 0.5], ["O", "3c", 0, 0.5, 0.5]], "relaxed_in": "r²SCAN", "starting_structure": "a calculated one from the Materials Project"}, "values": {"filled_shells": {"Ba 5p": {"electrons_per_atom": 5.9, "centre_eV": -9.98, "lower_mark_eV": -10.4, "upper_mark_eV": -7.9}, "Ti 3d": {"electrons_per_atom": 2.0, "centre_eV": -2.95, "lower_mark_eV": -4.2, "upper_mark_eV": -1.5}, "O 2p": {"electrons_per_atom": 5.1, "centre_eV": -1.99, "lower_mark_eV": -3.8, "upper_mark_eV": -0.5}}, "shares_within_0.3_eV_of_the_valence_band_top_percent": {"O 2p": 96, "Ba 5d": 2, "the rest": 2}, "shares_within_0.3_eV_of_the_conduction_band_bottom_percent": {"Ti 3d": 94, "O 2p": 3, "Ba 5d": 2}, "shares_of_the_highest_filled_state_percent": {"O 2p": 99, "the rest": 1}, "shares_of_the_lowest_empty_state_percent": {"Ti 3d": 96, "Ba 5d": 4}}, "ground_state": {"method": "r²SCAN", "program": "our DFT code", "energy_above_hull_meV_per_atom": 9, "magnetic_order": "none"}, "notes_on_the_results": {"notes": ["The highest energy at which Ba 5p holds most of the states is −9.59 eV, and the next band begins 5.05 eV above that."]}, "run_times": {"this_property": ["Our DFT code, r²SCAN single point with density of states, 2 runs (5 atoms, 7×7×7 k-mesh, 14×14×14 k-mesh for the density of states): 3 to 5 s each on 4 vCPUs (AMD EPYC).", "Of these, the runs added for the analysis of the shells used 12 vCPU-seconds.", "Of these, the runs added for the analysis of the band edges used 20 vCPU-seconds."]}}